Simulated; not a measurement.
{"material": "amorphous SiO₂/largely crystalline HfO₂ with an oxide layer of 75% Zr and 25% Hg", "family": "dipole layers between amorphous silica and largely crystalline hafnia", "design": {"dopant": "Zr", "codopant": "Hg", "share": 25}, "added_cations_1e14_per_cm2": {"Hg": 1.81, "Zr": 5.44}, "method": "Learned potentials made this structure. NEP89 quenched the two films, and PET-MAD relaxed them, and then, with every mass set to 25 u, melted the middle of the stack at 5000 K, held it at 3200 K for 4.5 ps, cooled it to 1400 K in 9 ps and then to 100 K, and relaxed it. r²SCAN at 500 eV (PAW, Γ point, dipole correction) then relaxed it for up to 12 steps, towards 0.12 eV/Å. Atoms tagged 0 stayed where the potentials put them, and those tagged 2 moved as one body. The undoped stacks' and crystalline oxides' values were calculated beforehand in the DFT code, with the same PAW files. A threshold shift is the vacuum step of a blank, which is the same stack with a layer of HfO₂, less this stack's.", "check_against_measurements": "This method missed its check: for six elements, differences between mean shifts were 0.32 V off, where 0.25 was allowed and predicting no change gives 0.44. That supports a large change's direction, and not its size. The other quantities are unchecked. No measured shift was compared for Hg. No measured shift was compared for Zr.", "limits": "There is no silicon channel, gate metal or fixed charge, and the layer was put at the interface by hand. The potentials have no explicit long-range electrostatics. PET-MAD's energies favour large dipoles more than r²SCAN's do, so it probably exaggerates differences between layers. The slab's free faces can set its gap. The melt's height is fixed by an assumed volume for each oxide, which the added thickness mostly repeats.", "note": "This is one small glass. Its step scatters from glass to glass by 0.6 to 1.2 V, depending on the layer, so only the mean of many is a prediction. A state's shares are as the DFT code divides it among the atoms, and another division would give other shares.", "zero_of_the_shifts": "The blank only adds HfO₂ to HfO₂, which should shift nothing, yet its vacuum step lies 0.26 ± 0.05 V from that of the stack with no layer, for an unknown cause. So the zero of these shifts is unsure by about that much, and those from the blank were mostly more negative than the measured ones.", "threshold_shift_of_all_cells_V": {"mean": -0.465, "standard_error": 0.078, "cells": 104, "mean_from_the_stack_with_no_layer": -0.166}, "r2SCAN": {"vacuum_step_hafnia_less_silica_eV": -0.843, "slab_gap_eV": 0.688, "highest_filled_state_shares": {"O": 0.95, "Si": 0.0, "Hf": 0.05, "Zr": 0.0, "Hg": 0.0}, "lowest_empty_state_shares": {"O": 0.47, "Si": 0.02, "Hf": 0.0, "Zr": 0.01, "Hg": 0.5}, "threshold_shift_V": 0.047, "largest_force_left_eV_per_angstrom": 0.36, "dopants": {"Hg": {"effective_coordination_number": 2.77, "oxygen_bond_angstrom": 2.194, "share_of_its_oxygens_on_Si": 0.83, "share_of_its_oxygens_on_Hf": 0.0}, "Zr": {"effective_coordination_number": 4.83, "oxygen_bond_angstrom": 2.046, "share_of_its_oxygens_on_Si": 0.46, "share_of_its_oxygens_on_Hf": 0.42}}, "Si_O_Si_bridges": 39, "oxygens_on_one_Si": 18, "O_O_bonds": 0}, "structure_from_the_learned_potentials": {"cell_angstrom": [10.5, 10.5, 29.0], "elements": "O Si O O Si O O O Si O O O Si Si O O Si O O Si Si Si O O O O O O O Si Si O O Si O Si Si O Si O O O O O O O Si O O Si O Si O Si O Si O O O Si O O O Si O O Si Si O O O O O O Hf O O Hf O Hf O Hf O O Hf O O O O O O Hf O O Hf Hf O O Hf O Hf O O O O O O Hf Hf Hf O Hf O Hf Hf O Hf O O O O Hf O O O Hf Hf O O Hf O O O Hf O O Hf O O O Hf O O O O O Zr O Hg O O O O O Zr Zr O O O Hg O Zr Zr Zr O O", "tags": "1110100111100111100000000110110111001101000010001111101001101001000010112221222212112121221121211111221121111122211211221122122112221211122212211111111111111111111111", "positions_angstrom": [[3.232, 6.108, 14.42], [6.403, 0.2, 11.958], [5.943, 6.118, 9.106], [5.727, 4.44, 7.257], [4.208, 8.518, 11.497], [9.86, 3.636, 5.858], [4.069, 10.345, 7.596], [7.716, 7.633, 10.331], [9.53, 0.292, 16.164], [6.831, 3.707, 9.536], [5.176, 9.826, 11.308], [3.89, 1.062, 5.254], [5.192, 7.603, 6.042], [7.136, 2.083, 9.493], [0.875, 4.649, 9.775], [3.169, 5.813, 9.107], [1.553, 6.025, 9.24], [2.062, 2.992, 5.606], [9.553, 6.292, 6.016], [6.739, 4.906, 8.415], [4.602, 10.347, 6.051], [10.162, 10.208, 6.483], [0.714, 2.523, 7.794], [4.682, 3.587, 5.169], [3.867, 2.398, 7.512], [2.983, 1.14, 13.254], [2.614, 8.686, 11.858], [0.279, 1.008, 5.686], [8.711, 1.997, 8.999], [8.465, 8.637, 9.354], [3.622, 2.554, 5.892], [1.13, 7.234, 10.277], [5.574, 0.968, 13.116], [5.307, 2.3, 16.322], [6.201, 0.14, 6.218], [4.479, 6.776, 8.885], [5.983, 4.121, 13.916], [0.596, 1.931, 10.188], [4.22, 1.172, 8.538], [3.625, 1.368, 10.006], [7.399, 4.626, 5.281], [4.439, 8.884, 5.344], [8.222, 4.952, 7.728], [5.248, 6.187, 5.247], [5.9, 1.399, 8.684], [1.017, 6.368, 7.723], [5.783, 4.693, 5.665], [9.318, 7.638, 8.351], [10.452, 8.865, 12.248], [9.288, 9.98, 11.876], [0.995, 6.589, 12.808], [1.189, 7.869, 11.805], [3.79, 1.586, 16.125], [8.778, 4.847, 6.182], [7.685, 9.748, 12.364], [7.301, 9.563, 6.721], [8.658, 9.953, 5.942], [10.041, 3.664, 11.816], [4.844, 7.657, 12.706], [10.303, 7.266, 7.107], [10.327, 4.058, 14.521], [10.142, 0.188, 8.038], [4.367, 7.405, 7.412], [0.836, 3.421, 10.855], [7.586, 9.566, 8.324], [0.325, 8.695, 6.453], [10.347, 1.604, 8.805], [0.586, 2.57, 6.178], [9.605, 0.919, 12.516], [6.732, 8.081, 6.319], [9.238, 9.787, 10.256], [4.318, 7.879, 10.027], [8.832, 9.387, 21.816], [5.333, 6.664, 22.015], [1.833, 8.139, 23.401], [1.727, 2.376, 18.071], [3.574, 1.743, 23.825], [0.079, 0.302, 22.295], [5.326, 4.135, 21.819], [0.079, 5.551, 22.302], [0.162, 5.406, 20.108], [5.335, 8.138, 23.406], [3.704, 5.154, 20.208], [8.326, 9.826, 15.792], [7.08, 0.3, 22.302], [3.495, 7.43, 16.824], [7.078, 1.74, 23.83], [5.336, 5.308, 18.156], [0.083, 9.434, 23.768], [1.83, 6.664, 22.013], [10.021, 4.229, 17.646], [8.853, 4.393, 19.632], [1.829, 1.414, 22.009], [0.626, 8.192, 18.328], [8.827, 2.887, 23.406], [1.69, 9.39, 19.65], [3.558, 2.73, 19.803], [0.399, 10.021, 15.892], [6.549, 9.567, 16.543], [8.71, 6.188, 18.401], [1.827, 2.886, 23.402], [7.086, 9.434, 23.778], [6.264, 7.413, 16.468], [7.577, 2.862, 19.401], [3.582, 6.994, 23.825], [3.602, 0.035, 20.086], [1.998, 4.0, 15.787], [5.366, 3.917, 19.616], [8.942, 1.246, 19.579], [4.203, 0.289, 14.558], [0.079, 1.739, 23.826], [3.58, 5.551, 22.3], [8.832, 6.665, 22.014], [3.493, 1.284, 18.317], [1.724, 3.769, 19.668], [8.829, 1.417, 22.013], [3.647, 6.538, 18.641], [0.068, 0.104, 20.191], [3.585, 9.436, 23.777], [0.084, 6.992, 23.829], [10.248, 2.822, 19.922], [0.206, 6.28, 18.02], [5.338, 9.385, 21.82], [5.33, 1.413, 22.016], [7.009, 5.319, 20.151], [8.834, 8.138, 23.403], [7.08, 5.55, 22.303], [1.981, 5.289, 18.3], [5.302, 7.592, 19.433], [3.58, 0.3, 22.299], [7.07, 4.182, 23.78], [1.836, 9.385, 21.816], [9.682, 1.713, 15.32], [5.327, 2.888, 23.405], [7.141, 0.297, 20.207], [2.76, 7.793, 19.816], [5.616, 9.555, 19.66], [8.821, 4.137, 21.822], [7.084, 6.99, 23.831], [1.827, 4.135, 21.819], [6.807, 6.83, 18.307], [0.072, 4.182, 23.776], [3.576, 4.185, 23.777], [5.498, 9.196, 14.853], [9.355, 0.91, 17.683], [5.206, 2.592, 17.922], [1.801, 8.723, 16.398], [2.987, 9.217, 14.891], [6.91, 6.986, 12.219], [7.464, 3.49, 13.588], [6.2, 1.055, 15.84], [2.203, 3.413, 11.687], [4.926, 3.655, 12.784], [7.196, 8.85, 18.41], [3.793, 2.238, 11.905], [9.251, 2.689, 13.468], [0.73, 6.797, 16.062], [5.075, 10.325, 17.907], [5.539, 3.598, 15.418], [9.246, 5.848, 12.245], [2.314, 10.133, 17.861], [0.502, 3.021, 16.448], [1.412, 5.521, 14.612], [4.739, 7.247, 14.919], [6.068, 5.752, 14.103], [6.972, 1.398, 10.987]]}, "structure_after_r2SCAN": {"cell_angstrom": [10.5, 10.5, 29.0], "elements": "O Si O O Si O O O Si O O O Si Si O O Si O O Si Si Si O O O O O O O Si Si O O Si O Si Si O Si O O O O O O O Si O O Si O Si O Si O Si O O O Si O O O Si O O Si Si O O O O O O Hf O O Hf O Hf O Hf O O Hf O O O O O O Hf O O Hf Hf O O Hf O Hf O O O O O O Hf Hf Hf O Hf O Hf Hf O Hf O O O O Hf O O O Hf Hf O O Hf O O O Hf O O Hf O O O Hf O O O O O Zr O Hg O O O O O Zr Zr O O O Hg O Zr Zr Zr O O", "tags": "1110100111100111100000000110110111001101000010001111101001101001000010112221222212112121221121211111221121111122211211221122122112221211122212211111111111111111111111", "positions_angstrom": [[3.825, 5.834, 14.36], [6.536, 0.196, 11.961], [5.949, 6.11, 9.125], [5.727, 4.44, 7.257], [4.331, 8.483, 11.476], [9.86, 3.636, 5.858], [4.069, 10.345, 7.596], [7.598, 7.743, 10.333], [10.196, 0.183, 15.864], [6.845, 3.709, 9.542], [5.224, 9.854, 11.425], [3.89, 1.062, 5.254], [5.192, 7.603, 6.042], [7.155, 2.085, 9.477], [0.957, 4.612, 9.684], [3.203, 5.805, 9.122], [1.59, 6.016, 9.206], [2.062, 2.992, 5.606], [9.553, 6.292, 6.016], [6.739, 4.906, 8.415], [4.602, 10.347, 6.051], [10.162, 10.208, 6.483], [0.714, 2.523, 7.794], [4.682, 3.587, 5.169], [3.867, 2.398, 7.512], [3.109, 1.088, 13.141], [2.731, 8.658, 11.825], [0.279, 1.008, 5.686], [8.729, 2.009, 8.993], [8.483, 8.637, 9.326], [3.622, 2.554, 5.892], [1.18, 7.202, 10.261], [5.802, 1.012, 13.15], [6.057, 2.167, 16.064], [6.201, 0.14, 6.218], [4.479, 6.776, 8.885], [6.303, 3.974, 13.602], [0.676, 1.897, 10.154], [4.22, 1.172, 8.538], [3.615, 1.35, 10.002], [7.399, 4.626, 5.281], [4.439, 8.884, 5.344], [8.222, 4.952, 7.728], [5.248, 6.187, 5.247], [5.895, 1.414, 8.696], [1.017, 6.368, 7.723], [5.783, 4.693, 5.665], [9.318, 7.638, 8.351], [10.508, 8.716, 12.234], [9.402, 9.889, 11.848], [1.28, 6.558, 12.797], [1.328, 7.832, 11.771], [4.589, 1.33, 15.887], [8.778, 4.847, 6.182], [7.812, 9.727, 12.355], [7.301, 9.563, 6.721], [8.658, 9.953, 5.942], [10.048, 3.658, 11.628], [5.063, 7.569, 12.583], [10.303, 7.266, 7.107], [10.509, 4.238, 14.202], [10.142, 0.188, 8.038], [4.367, 7.405, 7.412], [0.895, 3.411, 10.765], [7.586, 9.566, 8.324], [0.325, 8.695, 6.453], [10.347, 1.604, 8.805], [0.586, 2.57, 6.178], [9.825, 0.815, 12.421], [6.732, 8.081, 6.319], [9.332, 9.692, 10.236], [4.399, 7.928, 9.983], [9.581, 9.173, 21.547], [6.082, 6.45, 21.746], [2.582, 7.924, 23.132], [2.465, 2.182, 17.826], [4.324, 1.528, 23.556], [0.828, 0.088, 22.026], [6.075, 3.92, 21.55], [0.828, 5.336, 22.033], [0.89, 5.224, 19.843], [6.084, 7.923, 23.137], [4.421, 4.949, 19.917], [9.053, 9.64, 15.508], [7.83, 0.086, 22.033], [4.074, 7.359, 16.629], [7.828, 1.526, 23.561], [6.06, 5.154, 17.856], [0.832, 9.219, 23.499], [2.58, 6.449, 21.744], [10.664, 4.094, 17.44], [9.543, 4.218, 19.376], [2.578, 1.2, 21.74], [1.204, 8.102, 18.058], [9.576, 2.672, 23.137], [2.417, 9.21, 19.412], [4.281, 2.504, 19.588], [1.142, 10.045, 15.586], [7.207, 9.565, 16.239], [9.384, 6.064, 18.14], [2.576, 2.672, 23.134], [7.835, 9.219, 23.51], [6.843, 7.324, 16.084], [8.311, 2.67, 19.108], [4.331, 6.78, 23.556], [4.334, -0.219, 19.813], [2.292, 3.546, 15.252], [6.112, 3.764, 19.346], [9.682, 1.06, 19.341], [4.376, 0.123, 14.309], [0.828, 1.525, 23.557], [4.33, 5.337, 22.031], [9.581, 6.45, 21.745], [4.242, 1.091, 18.102], [2.484, 3.583, 19.441], [9.578, 1.203, 21.744], [4.34, 6.317, 18.36], [0.804, -0.086, 19.909], [4.334, 9.222, 23.508], [0.833, 6.777, 23.56], [10.986, 2.641, 19.634], [0.897, 6.124, 17.891], [6.087, 9.17, 21.551], [6.08, 1.199, 21.747], [7.714, 5.119, 19.88], [9.583, 7.923, 23.134], [7.829, 5.335, 22.034], [2.687, 5.044, 17.99], [5.975, 7.432, 19.086], [4.329, 0.086, 22.03], [7.819, 3.968, 23.511], [2.586, 9.171, 21.547], [10.247, 1.657, 15.081], [6.076, 2.674, 23.136], [7.907, 0.086, 19.927], [3.298, 7.498, 19.468], [6.363, 9.371, 19.393], [9.57, 3.922, 21.553], [7.833, 6.776, 23.562], [2.576, 3.921, 21.55], [7.484, 6.704, 17.907], [0.821, 3.968, 23.507], [4.325, 3.971, 23.508], [5.93, 9.304, 14.714], [10.156, 0.82, 17.395], [5.843, 2.508, 17.647], [2.293, 8.549, 16.255], [3.471, 8.848, 14.605], [7.129, 6.703, 11.967], [7.732, 3.297, 13.232], [7.25, 1.139, 15.829], [2.223, 3.433, 11.691], [5.136, 3.625, 12.548], [7.876, 8.706, 18.047], [3.838, 2.261, 11.823], [9.541, 2.598, 13.332], [1.385, 6.593, 15.903], [5.826, 10.244, 17.683], [5.989, 3.493, 15.128], [9.605, 5.722, 12.802], [3.019, 9.954, 17.599], [1.061, 2.691, 16.442], [1.983, 5.327, 14.424], [5.113, 7.308, 14.783], [6.587, 5.636, 13.659], [7.068, 1.339, 10.937]]}, "run_times": ["melt and quench of 2 cells with the learned potential PET-MAD, 64 runs (166 atoms): 2,075 to 6,027 s each on 4 vCPUs (AMD EPYC, Intel Xeon).", "r²SCAN relaxation, 120 runs (166 atoms): 161 to 1,134 s each on 16 vCPUs (AMD EPYC, Intel Xeon).", "HSE06 single point, 3 runs (166 atoms): 475 to 554 s each on 16 vCPUs (AMD EPYC)."]}